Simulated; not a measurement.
{"formula": "Na5P3O10", "space_group": "C2/c", "property": "Seebeck coefficient against doping and temperature", "of": {"carriers": "holes"}, "method": {"name": "Boltzmann equation at a constant relaxation time, on r²SCAN's bands with spin–orbit coupling", "program": "The DFT code and BoltzTraP2 26.3.1", "known_error": "In our only tests with gaps over 1 eV in r²SCAN, on three oxides and TiCoSb, whose gaps reach 2.2 eV, it fell short of all 14 measured coefficients, typically by a third. Our checks add no k-points between the lines that a note describes, so a value can occasionally be off by several times what they show, above all where many bands cross near an edge, as in a supercell."}, "notes": ["Each mass is that of one parabolic band with as many holes and the same conductivity or Seebeck coefficient.", "While one sign of carrier conducts, the coefficient depends on how the relaxation time changes with energy, and not on its length. The second set of values has scattering in proportion to the density of states, which in doped crystals missed measurements by more, nearly always falling short, and sometimes had the wrong sign.", "Doping only moves the Fermi level in the static crystal's bands, which is crude at 10²¹ per cm³. Phonon drag and polarons are left out, and whether the crystal can be so doped or so heated isn't calculated.", "The remaining notes are on the crystal's structure and ground state.", "The gap in r²SCAN is typically 20 to 30% too narrow, by our tests."], "caution": "Some of these results are doubtful; see the notes after them.", "values": {"net_doping_per_cm3": [1e+18, 1e+19, 1e+20, 1e+21], "seebeck_coefficient_microvolt_per_K": {"300 K": [810, 611, 413, 213], "600 K": [841, 642, 444, 242], "900 K": [849, 650, 452, 250]}, "seebeck_coefficient_with_scattering_by_density_of_states_microvolt_per_K": {"300 K": [802, 604, 405, 205], "600 K": [851, 652, 454, 254], "900 K": [865, 666, 468, 267]}, "seebeck_coefficient_by_axis_microvolt_per_K": {"best conducting": {"300 K": [810, 611, 413, 213], "600 K": [839, 641, 442, 241], "900 K": [846, 648, 449, 247]}, "second": {"300 K": [814, 616, 418, 224], "600 K": [867, 668, 470, 270], "900 K": [878, 680, 481, 280]}, "third": {"300 K": [800, 601, 403, 204], "600 K": [833, 634, 436, 235], "900 K": [863, 664, 466, 267]}}, "conductivity_over_relaxation_time_1e18_per_ohm_m_s": {"300 K": [0.0021, 0.021, 0.21, 2.1], "600 K": [0.0017, 0.017, 0.17, 1.7], "900 K": [0.0014, 0.014, 0.14, 1.4]}, "conductivity_over_relaxation_time_by_axis_1e18_per_ohm_m_s": {"best conducting": {"300 K": [0.0059, 0.059, 0.58, 5.8], "600 K": [0.0048, 0.048, 0.48, 4.6], "900 K": [0.0038, 0.038, 0.38, 3.7]}, "second": {"300 K": [0.0003, 0.003, 0.03, 0.3], "600 K": [0.00028, 0.0028, 0.028, 0.28], "900 K": [0.00026, 0.0026, 0.026, 0.26]}, "third": {"300 K": [0.0002, 0.002, 0.019, 0.18], "600 K": [0.00015, 0.0015, 0.015, 0.14], "900 K": [0.00012, 0.0012, 0.012, 0.11]}}, "fermi_level_below_the_valence_band_top_eV": {"300 K": [-0.19, -0.13, -0.07, -0.01], "600 K": [-0.42, -0.31, -0.19, -0.06], "900 K": [-0.67, -0.49, -0.31, -0.12]}, "conductivity_mass_in_electron_masses": {"300 K": [13, 13, 13, 14], "600 K": [16, 16, 16, 17], "900 K": [20, 20, 20, 21]}, "seebeck_mass_in_electron_masses": {"300 K": [12, 12, 11, 11], "600 K": [7.4, 7.3, 7.3, 6.9], "900 K": [5.2, 5.2, 5.2, 4.9]}, "highest_power_factor_over_relaxation_time_1e10_W_per_m_K2_s": {"300 K": 9.5, "600 K": 9.9, "900 K": 8.5}, "doping_at_that_power_factor_per_cm3": {"300 K": 1e+21, "600 K": 1e+21, "900 K": 1e+21}, "seebeck_coefficient_at_that_power_factor_microvolt_per_K": {"300 K": 213, "600 K": 242, "900 K": 250}, "gap_of_these_bands_eV": 5.46}, "structure": {"cell": {"a": 15.918, "b": 5.201, "c": 11.186, "beta": 92.75}, "sites": [["Na", "4c", 0.25, 0.25, 0], ["Na", "8f", 0.038, 0.2395, 0.9603], ["Na", "8f", 0.1586, 0.2334, 0.7084], ["P", "4e", 0, 0.1977, 0.25], ["P", "8f", 0.1468, 0.3034, 0.4015], ["O", "8f", 0.0393, 0.0483, 0.1525], ["O", "8f", 0.0664, 0.399, 0.3071], ["O", "8f", 0.1186, 0.4094, 0.5197], ["O", "8f", 0.1501, 0.0135, 0.3931], ["O", "8f", 0.22, 0.447, 0.3525]], "relaxed_in": "r²SCAN", "starting_structure": "a measured one from the Crystallography Open Database"}, "ground_state": {"method": "r²SCAN", "program": "dft", "energy_above_hull_meV_per_atom": 0, "magnetic_order": "none"}, "notes_on_the_results": {"notes": ["The holes are so heavy that they may hop rather than move in bands, which the calculation assumes.", "The bands have a gap of 5.46 eV, against a gap of 5.46 eV without spin–orbit coupling.", "Within 0.3 eV of their top, the valence bands have maxima at the zone-boundary point k = (0.5, 0.5, 0) (one valley), at the zone-boundary point k = (0.5, 0.5, −0.5) (one valley, 0.01 eV lower), at the zone-boundary point k = (0.5, 0.5, 0) (one valley, 0.05 eV lower) and at the zone-boundary point k = (0.5, 0.5, −0.5) (one valley, 0.06 eV lower). Here k is in the reciprocal axes of the conventional cell. Valleys with a barrier of under 15 meV between them count as one. Where two bands cross, the interpolation can make the crossing look like a valley.", "The sums count the calculated bands' states within 1.2 eV of the band edges, with BoltzTraP2's limit on the Fermi function's argument (fd._FD_XMAX) set to 60. For the second set, our script finds the mean squared velocity at each energy in bins of 0.005 meV, on up to eight randomly shifted k-meshes.", "BoltzTraP2 interpolated the bands from 787 k-points that symmetry leaves distinct, and misses further points near the edges by about 1 meV. The crystal's lattice planes lie up to 11.2 Å apart, so each k-point near a band edge was put on a line of 16 across the zone, at right angles to those planes. As a check, the sums were repeated with lines of half as many, and with a Fourier series that is smoother from one line to the next, each time with other random shifts. That changes the given tables of Seebeck coefficients and conductivities by 2% or less, with a coefficient's size taken as at least 86 μV/K and at most 500.", "The values without an axis are for grains of all orientations side by side. In so low a symmetry the axes are the conductivity's principal ones, which are found anew at each doping and temperature. It can conduct under 5% as well along the third as it does at best, so the coefficient there is of little use.", "The highest power factor is sought among the dopings of 10¹⁷ to 10²¹ per cm³ that give the coefficient the carriers' own sign, and leave the Fermi level within 0.5 eV of the gap. At 300, 600 and 900 K it is still rising at one of those limits.", "The remaining notes are on the crystal's structure and ground state.", "Another structure of this formula, a measured one (COD 2310801) in space group C2/c too but with its atoms arranged differently, lies 7 meV per atom above the crystal."]}, "run_times": {"this_property": ["r²SCAN+SOC single point with band energies, 3 runs (36 atoms, 24 k-points): from 33 s (bands at 5 k-points) to 1.9 min (bands at 72 k-points) on 16 vCPUs (Intel Xeon), summing to 4.3 min.", "r²SCAN+SOC single point with band energies, 5 runs (36 atoms, 24 k-points): from 2.1 min to 5.3 min (both of those: bands at 145 k-points) on 16 vCPUs (Intel Xeon), summing to 17 min.", "BoltzTraP2, band interpolation and Boltzmann transport, 3 runs (36 atoms, 18 bands): from 18 s to 25 s (both of those: 787 irreducible k-points) on 4 vCPUs (AMD EPYC), summing to 64 s.", "BoltzTraP2, band interpolation and search for valleys (36 atoms, 18 bands, 67 irreducible k-points): 1 s on 4 vCPUs (AMD EPYC).", "Together these used 5.9 vCPU-hours."]}}